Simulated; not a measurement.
{"formula": "EuPd2Si2", "space_group": "I4/mmm", "property": "cell", "units": {"volume": "Å³ per atom", "a": "Å", "c": "Å"}, "notes": ["A calculated cell leaves out zero-point and thermal expansion, unless its method names them.", "The starting structure is a calculated one from the Materials Project, with 5 atoms in the primitive cell.", "Each ground state has the lowest of a few collinear magnetic orders, which needn't be the real crystal's.", "A method without structure_from relaxed the crystal itself. Its time sums all of its runs on this crystal, with any search of magnetic orders. A method with structure_from starts from that ground state, whose runs its time leaves out, and so does one with relaxed_again_from, which then relaxes the crystal by its own method. Runs on elements and free atoms, which many crystals share, are mostly left out too. Machines differ, so like runs' times can differ severalfold. K-points are counted before symmetry."], "notes_on_several_methods": [{"methods": ["r²SCAN", "r²SCAN+D3", "r²SCAN+D4", "r²SCAN+rVV10"], "note": "r²SCAN puts Eu's filled 4f levels too high, which narrows the gap of a compound of divalent Eu or closes it, and its volume can be 5% too small. It also binds trivalent Eu too weakly, by about 0.6 eV for each Eu atom beyond its usual error, in our test against measurement."}], "calculated": {"the local density approximation": [{"method": "LDA", "program": "our DFT code", "values": {"volume": 16.79, "a": 4.124, "c": 9.877}, "magnetic_order": "antiferromagnetic", "vCPU_hours": 0.3, "longest_run": "Our DFT code, LDA single point (10 atoms, 256 k-points, spin-polarised, light settings): 21 s on 4 vCPUs (AMD EPYC)"}], "GGAs": [{"method": "BLYP", "program": "our DFT code", "values": {"volume": 19.13, "a": 4.37, "c": 10.019}, "magnetic_order": "antiferromagnetic", "vCPU_hours": 0.31, "longest_run": "Our DFT code, BLYP single point (10 atoms, 256 k-points, spin-polarised, light settings): 22 s on 4 vCPUs (AMD EPYC)"}, {"method": "PBE", "program": "our DFT code", "values": {"volume": 17.99, "a": 4.237, "c": 10.017}, "magnetic_order": "antiferromagnetic", "vCPU_hours": 0.37, "longest_run": "Our DFT code, PBE relaxation (5 atoms, 972 k-points, spin-polarised, 6 steps): 33 s on 16 vCPUs (Intel Xeon)"}, {"method": "PBEsol", "program": "our DFT code", "notes": ["PBEsol puts Eu's filled 4f levels too high, which narrows the gap of a compound of divalent Eu or closes it, and its volume can be 10% too small."], "values": {"volume": 17.25, "a": 4.164, "c": 9.947}, "magnetic_order": "antiferromagnetic", "vCPU_hours": 0.29, "longest_run": "Our DFT code, PBEsol single point (10 atoms, 256 k-points, spin-polarised, light settings): 20 s on 4 vCPUs (AMD EPYC)"}, {"method": "revPBE", "program": "our DFT code", "values": {"volume": 18.33, "a": 4.27, "c": 10.055}, "magnetic_order": "antiferromagnetic", "vCPU_hours": 0.23, "longest_run": "Our DFT code, revPBE single point (10 atoms, 256 k-points, spin-polarised, light settings): 22 s on 4 vCPUs (AMD EPYC)"}, {"method": "RPBE", "program": "our DFT code", "values": {"volume": 18.47, "a": 4.283, "c": 10.069}, "magnetic_order": "antiferromagnetic", "vCPU_hours": 0.26, "longest_run": "Our DFT code, RPBE single point (10 atoms, 486 k-points, spin-polarised): 22 s on 4 vCPUs (AMD EPYC)"}], "GGAs with dispersion forces": [{"method": "PBE+D3", "program": "our DFT code", "values": {"volume": 17.27, "a": 4.167, "c": 9.945}, "magnetic_order": "antiferromagnetic", "vCPU_hours": 0.32, "longest_run": "Our DFT code, PBE+D3 single point (10 atoms, 256 k-points, spin-polarised, light settings): 20 s on 4 vCPUs (AMD EPYC)"}, {"method": "revPBE+D3", "program": "our DFT code", "values": {"volume": 16.94, "a": 4.129, "c": 9.939}, "magnetic_order": "antiferromagnetic", "vCPU_hours": 0.27, "longest_run": "Our DFT code, revPBE+D3 single point (10 atoms, 576 k-points, spin-polarised): 23 s on 4 vCPUs (AMD EPYC)"}, {"method": "rVV10", "program": "VASP 6.6.1", "values": {"volume": 18.29, "a": 4.277, "c": 9.997}, "magnetic_order": "antiferromagnetic"}, {"method": "vdW-DF2", "program": "VASP 6.6.1", "values": {"volume": 19.69, "a": 4.437, "c": 10.005}, "magnetic_order": "antiferromagnetic"}], "meta-GGAs": [{"method": "LAK", "program": "VASP 6.6.1", "values": {"volume": 18.43, "a": 4.299, "c": 9.975}, "magnetic_order": "antiferromagnetic"}, {"method": "r²SCAN", "program": "our DFT code", "values": {"volume": 17.78, "a": 4.227, "c": 9.949}, "magnetic_order": "antiferromagnetic", "vCPU_hours": 0.37, "longest_run": "Our DFT code, r²SCAN single point (10 atoms, 486 k-points, spin-polarised): 29 s on 4 vCPUs (AMD EPYC)"}, {"method": "r²SCAN+D3", "program": "our DFT code", "values": {"volume": 17.45, "a": 4.197, "c": 9.907}, "magnetic_order": "antiferromagnetic", "vCPU_hours": 0.44, "longest_run": "Our DFT code, r²SCAN+D3 single point (10 atoms, 486 k-points, spin-polarised): 29 s on 4 vCPUs (AMD EPYC)"}, {"method": "r²SCAN+D4", "program": "our DFT code", "values": {"volume": 17.59, "a": 4.21, "c": 9.927}, "magnetic_order": "antiferromagnetic", "vCPU_hours": 0.31, "longest_run": "Our DFT code, r²SCAN+D4 single point (10 atoms, 486 k-points, spin-polarised): 33 s on 4 vCPUs (AMD EPYC)"}, {"method": "r²SCAN+rVV10", "program": "our DFT code", "values": {"volume": 17.57, "a": 4.206, "c": 9.931}, "magnetic_order": "antiferromagnetic", "vCPU_hours": 0.51, "longest_run": "Our DFT code, r²SCAN+rVV10 relaxation (5 atoms, 512 k-points, spin-polarised, 5 steps): 24 s on 16 vCPUs (Intel Xeon)"}], "hybrid functionals": [{"method": "B3LYP", "program": "our DFT code", "values": {"volume": 18.9, "a": 4.364, "c": 9.927}, "magnetic_order": "antiferromagnetic, undecided", "vCPU_hours": 6.7, "longest_run": "Our DFT code, B3LYP relaxation (10 atoms, 108 k-points, spin-polarised, 6 steps): 11 min on 16 vCPUs (AMD EPYC)"}, {"method": "HSE06", "program": "our DFT code", "values": {"volume": 18.05, "a": 4.271, "c": 9.894}, "magnetic_order": "antiferromagnetic, undecided", "vCPU_hours": 4.9, "longest_run": "Our DFT code, HSE06 relaxation (10 atoms, 108 k-points, spin-polarised, 5 steps): 6.3 min on 16 vCPUs (AMD EPYC)"}, {"method": "HSE06+D3", "program": "our DFT code", "values": {"volume": 17.09, "a": 4.186, "c": 9.756}, "magnetic_order": "antiferromagnetic, undecided", "vCPU_hours": 6.2, "longest_run": "Our DFT code, HSE06+D3 relaxation (10 atoms, 108 k-points, spin-polarised, 5 steps): 7.3 min on 16 vCPUs (Intel Xeon)"}, {"method": "HSEsol", "program": "our DFT code", "values": {"volume": 17.55, "a": 4.225, "c": 9.831}, "magnetic_order": "antiferromagnetic, undecided", "vCPU_hours": 5.5, "longest_run": "Our DFT code, HSEsol relaxation (10 atoms, 108 k-points, spin-polarised, 6 steps): 6.6 min on 16 vCPUs (AMD EPYC)"}, {"method": "PBE0", "program": "our DFT code", "values": {"volume": 17.99, "a": 4.266, "c": 9.884}, "magnetic_order": "antiferromagnetic, undecided", "vCPU_hours": 6.0, "longest_run": "Our DFT code, PBE0 relaxation (10 atoms, 108 k-points, spin-polarised, 5 steps): 7.3 min on 16 vCPUs (AMD EPYC)"}, {"method": "r²SCAN0", "program": "our DFT code", "values": {"volume": 17.9, "a": 4.256, "c": 9.882}, "magnetic_order": "antiferromagnetic, undecided", "vCPU_hours": 7.7, "longest_run": "Our DFT code, r²SCAN0 relaxation (10 atoms, 108 k-points, spin-polarised, 8 steps): 13 min on 16 vCPUs (AMD EPYC)"}, {"method": "r²SCANh", "program": "our DFT code", "values": {"volume": 17.85, "a": 4.246, "c": 9.9}, "magnetic_order": "antiferromagnetic, undecided", "vCPU_hours": 8.1, "longest_run": "Our DFT code, r²SCANh relaxation (10 atoms, 108 k-points, spin-polarised, 6 steps): 15 min on 16 vCPUs (Intel Xeon)"}]}, "without_a_value": [{"methods": ["AM05 in VASP", "BEEF-vdW in VASP", "rev-vdW-DF2 in VASP", "optB86b-vdW in VASP", "optB88-vdW in VASP", "vdW-DF-cx in VASP", "vdW-DF3-opt2 in VASP"], "why": "It gave no result. The electrons did not reach self-consistency."}, {"methods": ["SCAN in VASP"], "why": "Our set-up doesn't run it."}, {"methods": ["revTPSS in VASP"], "why": "Our set-up doesn't run it."}, {"methods": ["MS2 in VASP"], "why": "Our set-up doesn't run it."}, {"methods": ["r²SCAN-L in VASP"], "why": "Our set-up doesn't run it."}, {"methods": ["OFR2 in VASP"], "why": "Our set-up doesn't run it."}]}